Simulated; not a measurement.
{"step": "H in the O vacancy → the vacancy + H on a nearby anion, in a cell of charge +1", "site": "a vacancy of O", "place": "5.1 Å into the amorphous Al₂O₃ from interface 2, bixbyite In₂O₃(001) over amorphous Al₂O₃", "stack": "amorphous Al₂O₃ on bixbyite In₂O₃(001)", "series": ["the reactions of one O vacancy (at O222, a vacancy of O) in a stack of amorphous Al₂O₃ on bixbyite In₂O₃(001), by the reagent", "the step H in the O vacancy → the vacancy + H on a nearby anion, in a cell of charge +1, at the O vacancy of amorphous Al₂O₃ in a stack of amorphous Al₂O₃ on bixbyite In₂O₃(001), by its depth at interface 2, bixbyite In₂O₃(001) over amorphous Al₂O₃"], "model": "The clean cell has 230 atoms and is 10.2 × 10.2 Å in the plane. It repeats 15 Å of bixbyite In₂O₃ and 12 Å of amorphous Al₂O₃, with no vacuum. The periodic stack has 15 Å of bixbyite In₂O₃(001), at its own lattice, and 12 Å of amorphous Al₂O₃, with two abrupt interfaces and no hydrogen. The glass was melted and quenched between the crystal's faces, with springs to keep the crystal whole, on the learned potential NEP89, and then annealed on the learned potential PET-MAD, while a restraint kept the layers from polarising along the normal. This one was chosen from 8 that r²SCAN relaxed, by their energies, gaps, built-in fields and odd coordinations. r²SCAN aged it by keeping whichever of 140 local disturbances lowered it, and relaxed its atoms and its period. It is one model of many possible local structures. The disorder of so small a cell leaves a built-in field of about 0.5 V/nm in the film, in HSE06, which shifts its levels with depth.", "method": "Plane-wave PAW DFT in our DFT code, with waves that fade out about a cutoff of 510 eV and end at 561, the one k-point (¼, ¼, ¼) and 0.01 eV of Gaussian smearing. A model of springs sketched routes for this step, with its possible partners and the sides from which they meet. A learned potential followed those, and proposed 4 routes. The meta-GGA r²SCAN took a single point at each one's top, and relaxed the ends of each, with all atoms free in a fixed lattice. It ran a climbing-image nudged elastic band of five inner images on 3 of them, and the one with about the lowest top is given, with a preference for the named bonds and for low ends. The screened hybrid HSE06 then relaxed that route's ends and band again. The values in the double range-separated hybrid HISS are single points on HSE06's structures. A charge's periodic images are removed by this study's own solution of Komsa and Pasquarello's model for layered dielectrics. A band edge is the bulk's in the same functional, lined up by the potential in its layer. Every functional's start, top and end were solved with a search for lower electronic states. This is one step at one site of one model, and another mechanism can be lower. The energies have no vibrations, tunnelling or temperature.", "known_errors": "Against 10 measured activation energies of H₂'s reaction with dangling bonds and of the H's loss, with zero-point terms, HSE06 was 0.35 eV off on average (16% of their size). That missed our marks, but beat predicting no change between like cases. The others' mean misses were: HISS 0.36 eV (17%), r²SCAN 0.39 eV (18%). At the Si and Ge of a channel, its barriers counted from H₂ in the gas were on average 0.33 eV too low (21%), and its energies to free an H atom 0.48 eV too high (18%). Some of the measured barriers count from H₂ dissolved in the oxide, which could move that first error by 0.1 eV (6%) either way. Those are all in Si, SiGe, SiC or SiO₂, and no other material's, passivant's or step's energy was checked. In 162 cases drawn at random, a wider search from another seed found a top over 0.1 eV lower in r²SCAN for 11, by up to 1.05 eV (65% of its barrier). In 124 cases, VASP's r²SCAN barrier on the same structures differed by 0.01 eV on average (0.9%).", "notes": ["In r²SCAN the program warned that an end may lie above its minimum, which would make the barrier from it too low.", "In r²SCAN the end lies under 0.03 eV below the top, and so is hardly a minimum.", "In r²SCAN another route's end, with the products placed otherwise, lies 0.55 eV under this one's, so the barrier from there is that much higher."], "conventions": "The reaction energy is the end's less the start's. Each is this route's own local minimum, with the reactants or the products side by side, and their lowest form can lie well under it. Atoms keep their numbers in the clean stack, but for added ones and the site's own H, which follow those, and z runs across the layers. Each near atom is given in one periodic image, so a bond may cross the cell's edge. An IAO charge is an atom's charge in our DFT code's intrinsic atomic orbitals. This thin cell's gap is wider than the bulk's, so it can hold a carrier on atoms that it would leave in a thick layer.", "bonds_in_HSE06": {"broken": ["Al146–O197", "Al146–H231"], "formed": ["Al127–O194", "O197–H231"]}, "barrier_eV": {"HSE06": 2.47, "HISS": 2.69, "r²SCAN": 2.63}, "reverse_barrier_eV": {"HSE06": 0.04, "HISS": 0.05, "r²SCAN": 0.02}, "reaction_energy_eV": {"HSE06": 2.43, "HISS": 2.64, "r²SCAN": 2.62}, "agreement_of_the_functionals": {"spread_of_the_barrier": "0.22 eV, or 9% of HSE06's barrier", "all_give_the_reaction_energy_one_sign": true}, "paths": {"HSE06": {"distance_along_it_angstrom": [0.0, 1.1, 2.16, 3.19, 4.15, 4.99, 5.75], "uncorrected_energy_eV": [0.0, 0.29, 0.49, 0.73, 2.04, 2.48, 2.43], "lengths_angstrom": {"Al127–O194": [2.46, 2.19, 2.14, 2.11, 2.12, 2.12, 2.16], "Al146–O197": [1.93, 2.16, 2.81, 3.16, 3.09, 2.97, 2.88], "Al146–H231": [1.69, 1.63, 1.73, 1.64, 1.82, 2.14, 2.1], "O197–H231": [2.62, 2.57, 2.58, 2.34, 1.48, 1.03, 1.0]}}, "r²SCAN": {"distance_along_it_angstrom": [0.0, 0.94, 2.05, 2.91, 3.9, 4.63, 5.27], "uncorrected_energy_eV": [0.0, 0.23, 0.55, 0.66, 2.1, 2.65, 2.62], "lengths_angstrom": {"Al127–O194": [2.49, 2.19, 2.14, 2.11, 2.11, 2.13, 2.16], "Al146–O197": [1.93, 2.05, 2.72, 3.12, 3.09, 2.93, 2.86], "Al146–H231": [1.71, 1.64, 1.71, 1.67, 1.82, 2.09, 2.08], "O197–H231": [2.63, 2.57, 2.56, 2.39, 1.53, 1.06, 1.02]}}}, "hydrogen's_vibrations_in_r²SCAN": {"moving_atoms_with_all_others_held": ["H231"], "harmonic_modes_per_cm": {"start": [749, 908, 1446], "top": [824, 1139, 1885], "end": [694, 1161, 2498]}, "note": "The top's unstable mode needs atoms that are held here, so it isn't among these, and the top's zero-point term keeps a mode too many.", "zero_point_energy_to_add_eV": {"barrier": {"H": 0.046, "D": 0.033}, "reverse_barrier": {"H": -0.031, "D": -0.022}, "reaction_energy": {"H": 0.077, "D": 0.055}}}, "rates": {"about": "Estimates as (kT/h) exp(−barrier/kT), with any zero-point term above, and with no entropy or tunnelling. They are for atoms that already lie as at that end, so the supply of a reactant isn't in them. A barrier under 0.15 eV has none, nor has a path with no top between its ends, or an end that is held or that lies over a dip. The isotope ratio is from the harmonic partition functions of the modes above. An error of 0.1 eV is a factor of 18 at 125 °C, and of 6 at 400 °C.", "forward at 125 °C": {"log10_per_second": {"HSE06": -18.9, "HISS": -21.7, "r²SCAN": -21.0}, "spread_in_decades": 2.8, "rate_over_that_with_D_for_every_moving_H": 0.7}, "forward at 400 °C": {"log10_per_second": {"HSE06": -5.7, "HISS": -7.3, "r²SCAN": -6.9}, "spread_in_decades": 1.6, "rate_over_that_with_D_for_every_moving_H": 0.9}}, "electrons_in_HSE06": {"gap of bixbyite In₂O₃, eV": 2.6, "start": {"iao_charges": {"H231": -0.26, "Al146": 1.2, "Al157": 1.32, "Al150": 1.26, "O197": -0.88}}, "top": {"iao_charges": {"H231": 0.32, "Al146": 0.76, "Al157": 1.31, "Al150": 1.27, "O197": -0.8}, "localised orbitals over the valence edge of bixbyite In₂O₃": [{"eV": 2.76, "spin": "both", "filling": 1.0, "largest_shares": {"Al146": 0.29, "H231": 0.21, "O166": 0.07, "Al124": 0.06}}, {"eV": 6.02, "spin": "both", "filling": 0.0, "largest_shares": {"Al146": 0.2, "H231": 0.07, "Al150": 0.05, "Al157": 0.05}}]}, "end": {"iao_charges": {"H231": 0.35, "Al146": 0.73, "Al157": 1.28, "Al150": 1.23, "O197": -0.78}, "localised orbitals over the valence edge of bixbyite In₂O₃": [{"eV": 2.26, "spin": "both", "filling": 1.0, "largest_shares": {"Al146": 0.33, "H231": 0.16, "O166": 0.06}}, {"eV": 6.03, "spin": "both", "filling": 0.0, "largest_shares": {"Al146": 0.17, "Al157": 0.07, "H231": 0.07, "Al150": 0.06}}]}}, "ends_in_HSE06": {"start": [{"atom": "H231", "bonds_angstrom": {"Al146": 1.692}}, {"atom": "Al146", "bonds_angstrom": {"H231": 1.692, "O208": 1.871, "O110": 1.928, "O166": 1.932, "O197": 1.934}}, {"atom": "Al157", "bonds_angstrom": {"O175": 1.745, "O204": 1.756, "O229": 1.777, "O209": 1.844}, "bond_angles_degrees": [90.6, 98.1, 100.4, 101.3, 108.6, 146.8]}, {"atom": "Al150", "bonds_angstrom": {"O204": 1.741, "O198": 1.859, "O210": 1.868, "O165": 1.949, "O196": 2.013}}, {"atom": "O197", "bonds_angstrom": {"Al129": 1.75, "Al136": 1.827, "Al146": 1.934}, "bond_angles_degrees": [103.6, 113.0, 143.1]}], "end": [{"atom": "H231", "bonds_angstrom": {"O197": 1.0}}, {"atom": "Al146", "bonds_angstrom": {"O208": 1.758, "O110": 1.938, "O166": 2.034}, "bond_angles_degrees": [89.3, 96.1, 142.9]}, {"atom": "Al157", "bonds_angstrom": {"O204": 1.748, "O175": 1.748, "O229": 1.775, "O209": 1.839}, "bond_angles_degrees": [91.0, 97.2, 98.4, 101.7, 107.8, 149.2]}, {"atom": "Al150", "bonds_angstrom": {"O204": 1.729, "O210": 1.855, "O198": 1.876, "O165": 1.923, "O196": 2.039}}, {"atom": "O197", "bonds_angstrom": {"H231": 1.0, "Al129": 1.759, "Al136": 1.797}, "bond_angles_degrees": [113.0, 117.3, 129.5]}]}, "near_atoms_in_HSE06_angstrom": {"start": {"H231": [0.71, 1.53, 0.94], "O197": [-0.02, -0.42, -0.65], "Al146": [1.54, 0.21, 0.3], "Al129": [0.11, -2.1, -1.15], "Al136": [-1.72, 0.03, -1.13], "O166": [1.26, -1.38, 1.36], "Al124": [0.48, -0.65, 2.77], "O181": [-2.17, 1.5, -0.19], "O209": [-0.96, 0.35, 2.55], "O178": [-0.04, 2.13, -1.86], "O110": [2.58, 1.15, -1.03], "O217": [1.75, -2.59, -1.46], "O120": [-1.85, 0.43, -2.86], "Al157": [-0.72, 2.18, 2.67], "O199": [-1.03, -2.26, -2.44], "O184": [-2.88, -1.32, -0.79], "O208": [3.07, 0.52, 1.33], "O196": [-0.63, 4.04, 0.24], "Al150": [1.19, 3.78, 1.05], "O204": [0.41, 3.52, 2.58], "O210": [1.74, 3.91, -0.73], "O198": [2.94, 3.23, 1.33], "Al141": [4.01, 1.88, 0.5], "Al144": [3.24, 0.53, 3.09], "Al127": [3.51, 4.09, -4.22], "O194": [1.49, 3.7, -5.57]}, "top, those over 0.1 Å from the start": {"H231": [0.0, 0.0, 0.0], "O197": [-0.64, -0.64, -0.48], "Al146": [2.09, 0.05, 0.44], "Al129": [-0.05, -2.15, -1.15], "Al136": [-2.16, 0.02, -1.17], "O166": [1.51, -1.55, 1.37], "Al124": [0.58, -0.56, 2.58], "O110": [2.78, 1.33, -1.0], "O217": [1.59, -2.5, -1.59], "O120": [-1.97, 0.42, -2.88], "O199": [-1.23, -2.33, -2.4], "O184": [-3.28, -1.34, -0.89], "O208": [3.5, 0.5, 1.41], "O204": [0.51, 3.36, 2.54], "Al141": [4.13, 1.99, 0.43], "Al144": [3.37, 0.52, 3.16], "Al127": [3.38, 4.16, -4.33], "O194": [1.64, 3.9, -5.53]}, "end, those over 0.1 Å from the start": {"H231": [-0.12, 0.08, 0.05], "O197": [-0.58, -0.58, -0.56], "Al146": [1.89, 0.39, 0.57], "Al129": [-0.02, -2.14, -1.14], "Al136": [-2.14, 0.03, -1.2], "O166": [1.39, -1.43, 1.34], "Al124": [0.53, -0.57, 2.66], "O110": [2.69, 1.25, -0.97], "O217": [1.63, -2.53, -1.52], "O120": [-1.98, 0.44, -2.9], "O199": [-1.17, -2.31, -2.41], "O184": [-3.18, -1.35, -0.87], "O208": [3.42, 0.53, 1.43], "Al141": [4.15, 1.98, 0.47], "Al144": [3.36, 0.53, 3.18], "Al127": [3.38, 4.11, -4.32], "O194": [1.61, 3.84, -5.53]}}, "other_routes_in_r²SCAN": ["Its top lies 0.28 eV over the given one's.", "Its top lies 0.20 eV over the given one's."], "run_times": ["r²SCAN relaxation in our DFT code (230 atoms): 73 s on 16 vCPUs (AMD EPYC).", "r²SCAN single point with a search for lower states in our DFT code, 4 runs (230 atoms): 95 to 469 s each on 16 vCPUs (AMD EPYC, Intel Xeon).", "sketches of the reaction's routes from a model of springs: 5 s on 2 vCPUs (AMD EPYC).", "searches for saddles and their ends with a learned potential, and not DFT (230 atoms): 89 s on one shared H100.", "r²SCAN single point in our DFT code, 4 runs (230 atoms): 34 to 58 s each on 16 vCPUs (AMD EPYC, Intel Xeon).", "r²SCAN relaxation of a reaction's end in our DFT code, 8 runs (230 atoms): 64 to 153 s each on 16 vCPUs (AMD EPYC, Intel Xeon).", "r²SCAN elastic band in our DFT code, 3 runs (230 atoms): 678 to 1,312 s each on 16 vCPUs (Intel Xeon).", "HSE06 relaxation in our DFT code (230 atoms): 186 s on 16 vCPUs (AMD EPYC).", "HSE06 single point with a search for lower states in our DFT code (230 atoms): 371 s on 32 vCPUs (AMD EPYC).", "HSE06 relaxation of a reaction's end in our DFT code, 2 runs (230 atoms): 11 to 12 s each on one H200.", "HSE06 elastic band in our DFT code (230 atoms): 102 s on one H200.", "HSE06 single point with a search for lower states in our DFT code, 3 runs (230 atoms): 28 to 34 s each on one H200.", "HISS single point with a search for lower states in our DFT code, 3 runs (230 atoms): 43 to 60 s each on one H200.", "HISS single point with a search for lower states in our DFT code (230 atoms): 462 s on 32 vCPUs (AMD EPYC).", "r²SCAN displacements of hydrogen in our DFT code, 3 runs (230 atoms): 120 to 188 s each on 16 vCPUs (AMD EPYC, Intel Xeon)."]}